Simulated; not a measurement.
{"series": "Ions by the loss of OH from Ti(OH)X, in the gas", "what_changes": "the ligand X", "about": "These values are gathered from the members' own records, and the series may have further members that aren't given here. A pair of members is compared in the methods that have both. The methods disagree on it if two put it in opposite orders, each by more than any stated margin, and it's otherwise too close to tell if one is within that margin. Signs are counted likewise. A percentage is null where the mean size is within the margin. Agreement between methods doesn't show that they're right.", "quantities": [{"quantity": "the threshold at 0 K of dissociative attachment, with the electron on what is lost, in eV", "methods_and_checks": ["A threshold is the least energy that an electron has to bring for the parts at rest, with no barrier or resonance calculated, and a negative one means that the step gives out energy. Single points in PySCF, in a triple-zeta basis with diffuse functions (quadruple zeta for CCSD(T)), on ωB97X-D3(BJ) structures, with a shared spin–orbit shift and, unless the value is vertical, zero-point energy. A member may never have been made. Each ion has the lowest form that any start reached. Other isomers weren't searched for, and may lie lower. Thresholds of attachment aren't checked against measurements."], "members": [{"member": "e⁻ + TiCp(OH) → TiCp + OH⁻ (X = Cp)", "note": "The doublet of TiCp lies too close to its quartet to be sure of its spin.", "ωB97M-V": 3.81, "PBE0-D3(BJ)": 3.78, "r²SCAN-D4": 3.85, "B2GP-PLYP-D3(BJ)": 3.79, "CCSD(T)": 3.84}, {"member": "e⁻ + TiF(OH) → TiF + OH⁻ (X = F)", "ωB97M-V": 3.49, "PBE0-D3(BJ)": 3.5, "r²SCAN-D4": 3.56, "B2GP-PLYP-D3(BJ)": 3.57, "CCSD(T)": 3.67}, {"member": "e⁻ + TiCl(OH) → TiCl + OH⁻ (X = Cl)", "ωB97M-V": 3.53, "PBE0-D3(BJ)": 3.53, "r²SCAN-D4": 3.56, "B2GP-PLYP-D3(BJ)": 3.61, "CCSD(T)": 3.71}, {"member": "e⁻ + Ti(NMe2)(OH) → Ti(NMe2) + OH⁻ (X = NMe2, dimethylamido)", "note": "The doublet of Ti(NMe2) lies too close to its quartet to be sure of its spin.", "ωB97M-V": 3.52, "PBE0-D3(BJ)": 3.51, "r²SCAN-D4": 3.59, "B2GP-PLYP-D3(BJ)": 3.57, "CCSD(T)": 3.67}], "agreement": {"margin": 0.05, "all methods": {"on_each_member's_sign": {"agree": 4, "disagree": 0}, "on_each_pair's_order": {"agree": 3, "disagree": 0, "too_close_to_tell": 3}}, "PBE0-D3(BJ) against ωB97M-V": {"on_each_member's_sign": {"agree": 4, "disagree": 0}, "on_each_pair's_order": {"agree": 3, "disagree": 0, "too_close_to_tell": 3}, "mean_difference": -0.0075, "mean_absolute_difference_as_percent_of_the_mean_size": 0.3, "mean_absolute_difference_in_changes_between_members_as_percent_of_their_mean_size": 13.4}, "r²SCAN-D4 against ωB97M-V": {"on_each_member's_sign": {"agree": 4, "disagree": 0}, "on_each_pair's_order": {"agree": 3, "disagree": 0, "too_close_to_tell": 3}, "mean_difference": 0.0525, "mean_absolute_difference_as_percent_of_the_mean_size": 1.5, "mean_absolute_difference_in_changes_between_members_as_percent_of_their_mean_size": 15.5}, "B2GP-PLYP-D3(BJ) against ωB97M-V": {"on_each_member's_sign": {"agree": 4, "disagree": 0}, "on_each_pair's_order": {"agree": 3, "disagree": 0, "too_close_to_tell": 3}, "mean_difference": 0.0475, "mean_absolute_difference_as_percent_of_the_mean_size": 1.6, "mean_absolute_difference_in_changes_between_members_as_percent_of_their_mean_size": 34.0}, "CCSD(T) against ωB97M-V": {"on_each_member's_sign": {"agree": 4, "disagree": 0}, "on_each_pair's_order": {"agree": 3, "disagree": 0, "too_close_to_tell": 3}, "mean_difference": 0.135, "mean_absolute_difference_as_percent_of_the_mean_size": 3.8, "mean_absolute_difference_in_changes_between_members_as_percent_of_their_mean_size": 49.5}}}, {"quantity": "the threshold at 0 K of dissociative ionisation, in eV", "methods_and_checks": ["A threshold is the least energy that an electron has to bring for the parts at rest, with no barrier or resonance calculated, and a negative one means that the step gives out energy. Single points in PySCF, in a triple-zeta basis with diffuse functions (quadruple zeta for CCSD(T)), on ωB97X-D3(BJ) structures, with a shared spin–orbit shift and, unless the value is vertical, zero-point energy. A member may never have been made. Each ion has the lowest form that any start reached. Other isomers weren't searched for, and may lie lower. The check that follows covers only the members that are marked as within it. On 16 measured thresholds of dissociative ionisation (of halomethanes, three hydrides and three carbonyls), ωB97M-V is off by a mean of 0.25 eV (2.1%), which passes the limit of 3% that was set beforehand, as do its trends."], "members": [{"member": "e⁻ + TiCp(OH) → TiCp⁺ + OH + 2 e⁻ (X = Cp)", "ωB97M-V": 10.93, "PBE0-D3(BJ)": 10.86, "r²SCAN-D4": 10.99, "B2GP-PLYP-D3(BJ)": 11.05, "CCSD(T)": 11.2}, {"member": "e⁻ + TiF(OH) → TiF⁺ + OH + 2 e⁻ (X = F)", "note": "ωB97M-V is 0.36 eV from CCSD(T) for this value, so the main value is unsure.", "ωB97M-V": 12.02, "PBE0-D3(BJ)": 12.08, "r²SCAN-D4": 12.31, "B2GP-PLYP-D3(BJ)": 12.2, "CCSD(T)": 12.37}, {"member": "e⁻ + TiCl(OH) → TiCl⁺ + OH + 2 e⁻ (X = Cl)", "ωB97M-V": 12.15, "PBE0-D3(BJ)": 12.17, "r²SCAN-D4": 12.35, "B2GP-PLYP-D3(BJ)": 12.3, "CCSD(T)": 12.49}, {"member": "e⁻ + Ti(NMe2)(OH) → Ti(NMe2)⁺ + OH + 2 e⁻ (X = NMe2, dimethylamido)", "note": "In B2GP-PLYP-D3(BJ), Ti(NMe2)⁺ slid away from the electronic state that it started in.", "ωB97M-V": 11.03, "PBE0-D3(BJ)": 10.99, "r²SCAN-D4": 11.06, "B2GP-PLYP-D3(BJ)": 11.2, "CCSD(T)": 11.36}], "agreement": {"margin": 0.05, "all methods": {"on_each_member's_sign": {"agree": 4, "disagree": 0}, "on_each_pair's_order": {"agree": 5, "disagree": 0, "too_close_to_tell": 1}}, "PBE0-D3(BJ) against ωB97M-V": {"on_each_member's_sign": {"agree": 4, "disagree": 0}, "on_each_pair's_order": {"agree": 6, "disagree": 0}, "mean_difference": -0.0075, "mean_absolute_difference_as_percent_of_the_mean_size": 0.4, "mean_absolute_difference_in_changes_between_members_as_percent_of_their_mean_size": 9.7}, "r²SCAN-D4 against ωB97M-V": {"on_each_member's_sign": {"agree": 4, "disagree": 0}, "on_each_pair's_order": {"agree": 5, "disagree": 0, "too_close_to_tell": 1}, "mean_difference": 0.145, "mean_absolute_difference_as_percent_of_the_mean_size": 1.3, "mean_absolute_difference_in_changes_between_members_as_percent_of_their_mean_size": 19.8}, "B2GP-PLYP-D3(BJ) against ωB97M-V": {"on_each_member's_sign": {"agree": 4, "disagree": 0}, "on_each_pair's_order": {"agree": 6, "disagree": 0}, "mean_difference": 0.155, "mean_absolute_difference_as_percent_of_the_mean_size": 1.3, "mean_absolute_difference_in_changes_between_members_as_percent_of_their_mean_size": 4.3}, "CCSD(T) against ωB97M-V": {"on_each_member's_sign": {"agree": 4, "disagree": 0}, "on_each_pair's_order": {"agree": 6, "disagree": 0}, "mean_difference": 0.322, "mean_absolute_difference_as_percent_of_the_mean_size": 2.8, "mean_absolute_difference_in_changes_between_members_as_percent_of_their_mean_size": 5.4}}}, {"quantity": "the threshold at 0 K of dissociative attachment, with the electron on what remains, in eV", "methods_and_checks": ["A threshold is the least energy that an electron has to bring for the parts at rest, with no barrier or resonance calculated, and a negative one means that the step gives out energy. Single points in PySCF, in a triple-zeta basis with diffuse functions (quadruple zeta for CCSD(T)), on ωB97X-D3(BJ) structures, with a shared spin–orbit shift and, unless the value is vertical, zero-point energy. A member may never have been made. Each ion has the lowest form that any start reached. Other isomers weren't searched for, and may lie lower. Thresholds of attachment aren't checked against measurements."], "members": [{"member": "e⁻ + TiCp(OH) → TiCp⁻ + OH (X = Cp)", "note": "The methods disagree on the spin of TiCp⁻: the quintet is lower in PBE0-D3(BJ) and r²SCAN-D4, by up to 0.15 eV. The relaxed TiCp⁻ is taken as the triplet in every method. In r²SCAN-D4, TiCp⁻ slid away from the electronic state that it started in.", "ωB97M-V": 4.98, "PBE0-D3(BJ)": 5.02, "r²SCAN-D4": 5.08, "B2GP-PLYP-D3(BJ)": 5.09, "CCSD(T)": 5.03}, {"member": "e⁻ + TiF(OH) → TiF⁻ + OH (X = F)", "ωB97M-V": 4.23, "PBE0-D3(BJ)": 4.27, "r²SCAN-D4": 4.45, "B2GP-PLYP-D3(BJ)": 4.39, "CCSD(T)": 4.36}, {"member": "e⁻ + TiCl(OH) → TiCl⁻ + OH (X = Cl)", "ωB97M-V": 4.07, "PBE0-D3(BJ)": 4.13, "r²SCAN-D4": 4.29, "B2GP-PLYP-D3(BJ)": 4.21, "CCSD(T)": 4.2}, {"member": "e⁻ + Ti(NMe2)(OH) → Ti(NMe2)⁻ + OH (X = NMe2, dimethylamido)", "ωB97M-V": 4.45, "PBE0-D3(BJ)": 4.53, "r²SCAN-D4": 4.72, "B2GP-PLYP-D3(BJ)": 4.63, "CCSD(T)": 4.58}], "agreement": {"margin": 0.05, "all methods": {"on_each_member's_sign": {"agree": 4, "disagree": 0}, "on_each_pair's_order": {"agree": 6, "disagree": 0}}, "PBE0-D3(BJ) against ωB97M-V": {"on_each_member's_sign": {"agree": 4, "disagree": 0}, "on_each_pair's_order": {"agree": 6, "disagree": 0}, "mean_difference": 0.055, "mean_absolute_difference_as_percent_of_the_mean_size": 1.2, "mean_absolute_difference_in_changes_between_members_as_percent_of_their_mean_size": 4.7}, "r²SCAN-D4 against ωB97M-V": {"on_each_member's_sign": {"agree": 4, "disagree": 0}, "on_each_pair's_order": {"agree": 6, "disagree": 0}, "mean_difference": 0.202, "mean_absolute_difference_as_percent_of_the_mean_size": 4.6, "mean_absolute_difference_in_changes_between_members_as_percent_of_their_mean_size": 17.3}, "B2GP-PLYP-D3(BJ) against ωB97M-V": {"on_each_member's_sign": {"agree": 4, "disagree": 0}, "on_each_pair's_order": {"agree": 6, "disagree": 0}, "mean_difference": 0.147, "mean_absolute_difference_as_percent_of_the_mean_size": 3.3, "mean_absolute_difference_in_changes_between_members_as_percent_of_their_mean_size": 7.8}, "CCSD(T) against ωB97M-V": {"on_each_member's_sign": {"agree": 4, "disagree": 0}, "on_each_pair's_order": {"agree": 6, "disagree": 0}, "mean_difference": 0.11, "mean_absolute_difference_as_percent_of_the_mean_size": 2.5, "mean_absolute_difference_in_changes_between_members_as_percent_of_their_mean_size": 8.1}}}]}